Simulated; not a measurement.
{"formula": "Ba2NF", "space_group": "R-3m", "property": "band gap under pressure", "method": {"name": "r²SCAN, from cells of slightly less and more volume with the shape and atoms relaxed, at 0 K", "program": "dft", "known_error": "In our tests of r²SCAN on nine mostly stiff crystals without moments, the gap's dE/d ln V was on average 1.0 eV from the measured one and its dE/dP 7 meV per GPa, though a soft crystal's error per GPa can be many times that."}, "notes": ["The remaining notes are on the crystal's structure and ground state.", "The gap in r²SCAN is typically 20 to 30% too narrow, by our tests."], "caution": "The crystal's structure or ground state is in some doubt; see the notes after the results.", "values": {"gap_slope_with_pressure_meV_per_GPa": -45.2, "gap_slope_with_log_volume_eV": 2.34, "least_direct_gap_slope_with_log_volume_eV": 2.34, "hydrostatic_bulk_modulus_GPa": 51.8}, "structure": {"cell": {"a": 3.995, "c": 19.915}, "sites": [["Ba", "6c", 0, 0, 0.2578], ["N", "3a", 0, 0, 0], ["F", "3b", 0, 0, 0.5]], "relaxed_in": "r²SCAN", "starting_structure": "a calculated one from the Materials Project"}, "ground_state": {"method": "r²SCAN", "program": "dft", "energy_above_hull_meV_per_atom": 0, "band_gap_eV": 1.2, "magnetic_order": "none"}, "notes_on_the_results": {"notes": ["With 2% less and more volume (steps of 0.02 in ln V), and the shape and atoms relaxed, the pressure changes by +1.09 and −0.98 GPa, which is a bulk modulus of 51.8 GPa. Each 1% of volume changes a by 0.28% and c by 0.44%.", "The r²SCAN gap changes by −48 meV when squeezed and by +46 meV when stretched, so dE/d ln V is 2.34 eV and dE/dP is −45.2 meV per GPa.", "The gap stays direct, so the least direct gap has nearly the same slope.", "The remaining notes are on the crystal's structure and ground state.", "Learned potentials relaxed some other structures of this formula and put them higher, and DFT didn't calculate them, so one may still be lower."]}, "run_times": {"this_property": ["r²SCAN relaxation in a fixed cell, 5 runs (4 atoms, 500 k-points): from 5 s (1 step) to 18 s (4 steps) on 4 vCPUs (AMD EPYC), summing to 55 s.", "r²SCAN single point with band energies, 3 runs (4 atoms, 108 k-points): from 2 s (bands at 46 k-points) to 2 s (bands at 39 k-points) on 4 vCPUs (AMD EPYC), summing to 6 s.", "Together these used 4.1 vCPU-minutes."]}}